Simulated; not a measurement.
{"formula": "BaZnO2", "space_group": "R-3m", "property": "band gap under pressure", "method": {"name": "r²SCAN, from cells of slightly less and more volume with the shape and atoms relaxed, at 0 K", "program": "dft", "known_error": "In our tests of r²SCAN on nine mostly stiff crystals without moments, the gap's dE/d ln V was on average 1.0 eV from the measured one and its dE/dP 7 meV per GPa, though a soft crystal's error per GPa can be many times that."}, "notes": ["The remaining notes are on the crystal's structure and ground state.", "The gap in r²SCAN is typically 20 to 30% too narrow, by our tests."], "caution": "The crystal's structure or ground state is in some doubt; see the notes after the results.", "values": {"gap_slope_with_pressure_meV_per_GPa": 19.9, "gap_slope_with_log_volume_eV": -1.0, "least_direct_gap_slope_with_log_volume_eV": -2.21, "hydrostatic_bulk_modulus_GPa": 50.2}, "structure": {"cell": {"a": 4.107, "c": 18.247}, "sites": [["Ba", "3a", 0, 0, 0], ["Zn", "3b", 0, 0, 0.5], ["O", "6c", 0, 0, 0.4045]], "relaxed_in": "r²SCAN", "starting_structure": "a calculated one from the Alexandria database"}, "ground_state": {"method": "r²SCAN", "program": "dft", "energy_above_hull_meV_per_atom": 155, "band_gap_eV": 2.85, "magnetic_order": "none"}, "notes_on_the_results": {"notes": ["With 2% less and more volume (steps of 0.02 in ln V), and the shape and atoms relaxed, the pressure changes by +1.05 and −0.96 GPa, which is a bulk modulus of 50.2 GPa. Each 1% of volume changes a by 0.48% and c by 0.05%.", "The r²SCAN gap changes by +20 meV when squeezed and by −20 meV when stretched, so dE/d ln V is −1.00 eV and dE/dP is 19.9 meV per GPa.", "The least direct gap changes by +44 meV when squeezed and by −44 meV when stretched, so its dE/d ln V is −2.21 eV and its dE/dP is 44.0 meV per GPa.", "The remaining notes are on the crystal's structure and ground state.", "The crystal lies 155 meV per atom above another structure of this formula, a measured one (COD 1540010) in space group P3_121."]}, "run_times": {"this_property": ["r²SCAN relaxation in a fixed cell, 5 runs (4 atoms, 500 k-points): from 10 s (2 steps) to 15 s (3 steps) on 4 vCPUs (Intel Xeon), summing to 60 s.", "r²SCAN single point with band energies, 3 runs (4 atoms, 108 k-points, bands at 41 k-points): 4 to 9 s each on 4 vCPUs (Intel Xeon), summing to 17 s.", "Together these used 5.1 vCPU-minutes."]}}